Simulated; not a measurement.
{"formula": "CuAuIn2S4", "space_group": "Fmm2", "property": "point defect", "of": {"defect": "Mg on Cu's site"}, "method": {"name": "r²SCAN supercell at one k-point, searched from several starting structures in PBEsol, corrected for its size, and set against HSE06's band edges", "program": "VASP 6.6.1, with our DFT code for the band edges and the permittivity, and pydefect 0.10.1 for the correction"}, "notes": ["Charges from +1 to −1 were calculated, in a supercell of 48 atoms whose images lie 10.6 Å apart. There, at one mean-value k-point, away from Γ, VASP relaxed ten defect structures with PBEsol, and then, with r²SCAN, the best at each charge that the defect held. A relaxation stops, often at its first step in the second functional, once it is predicted to gain under 4 meV more in the first or 8 meV in the second, and that gain is counted. One that runs out of steps may have up to 50 meV left. The size correction (after Kumagai and Oba) uses a static permittivity of 10.2 to 12.8 by axis.", "Only the nearest neighbours are listed, so longer bonds may be left out.", "The remaining notes are on the crystal's structure and ground state.", "r²SCAN puts Cu's and Ag's filled d levels too high, so such a compound's gap is typically 0.6 to 1.1 eV too narrow, and can close."], "caution": "Some of these results are doubtful; see the notes after them.", "values": {"host_band_gap_eV": 1.75, "stable_charges": [1, 0], "transition_levels": [{"charges": "+1/0", "above_valence_band_eV": 1.73, "below_conduction_band_eV": 0.02, "kind": "shallow donor"}], "formation_energy_with_fermi_level_at_valence_band_top_eV": {"+1": -0.47, "0": 1.26}, "formation_energy_with_fermi_level_in_mid_gap_eV": 0.41, "growth_for_these_energies": {"favours_the_defect": "most", "chemical_potentials_from_elements_at_0_K_eV": {"Mg": -3.05, "Cu": -0.42}, "in_equilibrium_with": ["the phases into which the crystal would decompose, in its place", "elemental Au", "solid AuInS₂ from OQMD", "solid CuInS₂ from the Materials Project", "solid MgIn₂S₄ from the Materials Project"]}}, "structure": {"cell": {"a": 7.994, "b": 7.987, "c": 11.441}, "sites": [["Cu", "4a", 0, 0, 0], ["Au", "4a", 0, 0, 0.4008], ["In", "8b", 0.25, 0.25, 0.2263], ["S", "8c", 0, 0.2469, 0.0972], ["S", "8d", 0.2151, 0, 0.8612]], "relaxed_in": "r²SCAN", "starting_structure": "a calculated one from the Alexandria database"}, "ground_state": {"method": "r²SCAN", "program": "our DFT code", "energy_above_hull_meV_per_atom": 51, "magnetic_order": "none"}, "notes_on_the_results": {"notes": ["Aligned by the mean electrostatic potential, HSE06's valence-band top lies 0.65 eV below r²SCAN's, and its conduction-band bottom 0.12 eV above r²SCAN's, whose gap is 0.98 eV with the supercell's settings. These values leave out spin–orbit coupling, which hardly changes the ground state's gap. Unless it is said below, a deep level stays put while those edges move, so its depth changes by that edge's shift.", "The level (+1/0) is shallow: no deeper state of its electron was found by a search that began in PBEsol, and a hydrogen-like model with a calculated band mass of 0.24 free-electron masses binds it by roughly 0.024 eV.", "At a charge of +1, it has 4 S at 2.40 to 2.46 Å, where Cu had 4 S at 2.26 to 2.34 Å.", "These energies put the crystal 51 meV per atom above its competing phases of other formulas, so it is taken as level with them, which narrows the chemical potentials' range or fixes them.", "At a charge of −1 the extra electrons spread widely from each of the search's usual starting structures that settled in PBEsol, whose conduction band lies too low. So four distorted starting structures were relaxed again at a k-point where that band lies 0.50 eV higher. The lowest structure that kept those electrons localised gave no such state back at the usual k-point, with its atoms held. A DX centre isn't ruled out.", "With the Fermi level less than 0.47 eV above the valence-band top its energy is below zero, so it would form until it had pushed the Fermi level back. No growth is in equilibrium with so unstable a crystal. Its own atoms' chemical potentials are on average 0.05 eV higher than those that are used, and one element's may be many times that, which would shift the formation energies, but not the levels."], "on_the_method": {"known_error": "Twenty donors' levels were 0.15 eV from measured ones on average, but the seven deeper than 0.1 eV were 0.4 off and the worst 1.4; formation energies were 0.5 eV off for Schottky and Frenkel pairs, nearly all in halides, and a like calculation of neutral oxygen vacancies was 0.8 eV off."}}, "run_times": {"this_property": ["Our DFT code, r²SCAN single point (8 atoms, 4×4×4 k-mesh): 11 s on 4 vCPUs (Intel Xeon).", "Our DFT code, HSE06 single point with band energies (8 atoms, 75 k-points, bands at 1 k-point): 56 s on 16 vCPUs (Intel Xeon).", "Our DFT code, r²SCAN single point with band energies (8 atoms, 5×5×5 k-mesh, bands at 4 k-points): 10 s on 4 vCPUs (Intel Xeon).", "Our DFT code, r²SCAN DFPT Γ-point phonons, permittivity and Born charges with their ground state (8 atoms, 128 k-points, 432-point k-mesh for the density and further k-points of its own for the field's response): 2.1 min on 16 vCPUs (Intel Xeon).", "pydefect, finite-size charge corrections, 10 runs: 2 to 3 s each on 4 vCPUs (AMD EPYC), summing to 25 s.", "Its runs, timed or not, include those on the perfect crystal, and any on an element, but not those behind its hull of competing phases."]}}